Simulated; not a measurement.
{"material": "amorphous Zn₆₃Ga₃₇ oxide", "nominal_atomic_percent": {"Ga": 16.93, "O": 54.23, "Zn": 28.83}, "how_its_cells_were_made": "The learned potential PET-MAD-S 1.6 cooled 6 melts of about 99 atoms (starting temperature 2800 to 3400 K) at 62 to 74 K/ps, with its pressure corrected to DFT's, to 45% of their starting temperature, and then to 300 K in a few ps. VASP, in r²SCAN+rVV10 without spin, then relaxed each glass's atoms and volume at 0 K. Springs kept the hot anions from pairing. So fast a quench leaves more disorder than a real glass has, and the composition may really crystallise or unmix.", "cell": "Number 4 of 6. One cell's values scatter about the glass's.", "atoms_in_the_cell": {"Ga": 16, "O": 52, "Zn": 28}, "structure": {"method": "A learned potential's quench, last relaxed in r²SCAN+rVV10 by our DFT code.", "cubic_cell_side_angstrom": 10.622, "positions_angstrom": {"Ga": [[6.51, 2.4, 3.98], [5.35, 5.44, 3.27], [9.75, 5.29, 7.12], [3.34, 8.91, 3.77], [3.69, 6.02, 5.47], [1.55, 0.63, 4.57], [7.31, 10.54, 1.7], [6.65, 9.43, 4.7], [10.26, 0.81, 0.85], [9.77, 9.78, 3.56], [7.89, 2.8, 6.82], [8.47, 7.11, 4.71], [5.33, 9.81, 10.27], [3.99, 7.04, 0.93], [9.69, 5.47, 2.52], [2.31, 9.3, 9.87]], "O": [[7.91, 9.73, 3.34], [6.11, 9.22, 1.23], [0.85, 5.42, 6.44], [5.86, 9.3, 8.58], [2.62, 7.6, 4.97], [10.19, 0.86, 2.71], [9.22, 3.72, 2.54], [0.56, 5.66, 3.54], [6.76, 1.58, 2.31], [9.63, 6.3, 8.61], [9.41, 3.54, 7.54], [2.78, 10.39, 5.69], [2.83, 5.59, 0.78], [3.54, 6.89, 7.28], [3.99, 8.03, 10.04], [6.16, 0.96, 10.43], [7.64, 3.9, 10.31], [2.29, 10.33, 3.07], [3.44, 2.55, 1.58], [8.55, 5.6, 5.76], [4.27, 1.48, 7.38], [1.6, 2.45, 4.32], [3.52, 5.05, 3.66], [7.21, 8.01, 5.66], [6.38, 3.9, 7.06], [8.21, 6.56, 2.98], [10.28, 8.58, 2.29], [5.49, 6.44, 1.75], [3.63, 10.54, 10.45], [4.87, 3.42, 9.87], [4.78, 2.28, 4.63], [8.81, 9.32, 7.95], [5.45, 6.11, 4.98], [1.2, 10.55, 0.48], [10.5, 0.04, 5.11], [1.65, 4.39, 9.3], [1.24, 2.17, 7.3], [7.42, 1.57, 8.11], [1.95, 9.63, 8.12], [6.56, 0.25, 5.8], [1.14, 7.96, 10.48], [10.03, 2.21, 10.31], [4.95, 9.56, 4.09], [3.27, 4.41, 6.33], [6.25, 3.93, 2.9], [8.12, 7.36, 10.58], [8.06, 2.49, 4.99], [2.95, 7.82, 2.28], [6.53, 6.35, 8.34], [8.65, 0.01, 0.46], [10.0, 8.15, 5.02], [10.21, 5.84, 0.81]], "Zn": [[8.17, 1.7, 9.88], [5.45, 1.75, 8.81], [4.69, 3.16, 6.47], [7.11, 7.52, 1.56], [8.8, 5.42, 10.14], [2.74, 0.79, 1.34], [4.64, 0.48, 5.62], [2.67, 8.6, 6.72], [7.19, 10.29, 7.55], [1.14, 6.02, 10.28], [0.76, 6.81, 5.03], [5.02, 7.56, 8.4], [5.29, 2.27, 0.97], [2.46, 0.79, 7.56], [3.13, 3.85, 10.55], [9.83, 7.96, 0.5], [9.9, 9.5, 6.51], [2.11, 5.83, 2.55], [6.24, 4.55, 9.07], [3.3, 3.06, 3.5], [7.61, 3.59, 1.55], [0.27, 2.85, 8.77], [1.41, 8.93, 1.74], [1.48, 3.51, 5.97], [8.1, 7.69, 8.64], [2.37, 5.37, 7.84], [6.7, 5.86, 6.44], [9.6, 2.33, 3.77]]}}, "density": {"method": "The volume that VASP's r²SCAN+rVV10 gave after the learned potential's quench.", "known_error": "It was 4% from the measured density (root mean square) in 45 oxide glasses and dense films.", "g_per_cm3": 5.24}, "thermal_conductivity": {"method": "Calculated by the harmonic theory of Allen and Feldman, in r²SCAN+rVV10 without spin, by our plane-wave PAW DFT code. That relaxed the cell's atoms again at its volume, to 0.003 eV/Å, and found its force constants by perturbation theory, at 500 eV and Γ. They were interpolated to 4×4×4 wavevectors, with the long-ranged forces of the Born charges. A mode's diffusivity sums its couplings to the others by the heat flux, and we gave that sum's delta function a Gaussian's standard deviation of 1 meV, which is four spacings of the lower half of the modes. The modes have Bose–Einstein statistics, and the structure is frozen at every temperature. Anharmonicity, the long free paths of sound waves, any electrons' heat and a film's interfaces are left out.", "known_error": "It usually reads low, and it failed its check on films. For about 55 bulk oxide glasses at room temperature, it gave a median 0.8 of the measured value, and 0.65 to 1.1 for eight in ten. About a quarter of those were measured as diffusivities, which we multiplied by our own heat capacities. For 19 oxide and nitride films the median was 0.8 too, but that range was 0.5 to 1.6, and it predicted the changes between one laboratory's films no better than assuming none. In–Zn and In–Ga–Zn oxides read 0.45 to 0.75, and no oxide of Hf or Zr could be checked. Other temperatures are nearly unchecked, and the cold values can be much lower still, as Si₃N₄'s was at 100 K.", "at_300_k_w_per_m_k": 0.718, "along_x_y_and_z_at_300_k_w_per_m_k": [0.736, 0.674, 0.744], "by_temperature_w_per_m_k": {"100 K": 0.444, "150 K": 0.559, "200 K": 0.633, "250 K": 0.683, "300 K": 0.718, "400 K": 0.761, "500 K": 0.784, "600 K": 0.798}}, "dielectric_response": {"method": "Perturbation theory in r²SCAN+rVV10 by our DFT code, on a shifted 2×2×2 mesh, with the ions' part from the harmonic modes at Γ. One soft mode can dominate that part in a cell.", "known_error": "These weren't themselves checked against measurements. In 356 oxide cells both constants were a median 2% above those of a method in VASP, whose static constant erred by about 25% against measured oxides. That one was 1.6 to 1.8 times too high for five of nine films with much La or Zr, and only 0.4 to 0.6 of the four highest measured constants, those of Nb₂O₅, SrTa₂O₆, LaLuO₃ and a bismuth borate.", "electronic_dielectric_constant": 3.82, "static_dielectric_constant": 11.8, "mean_born_charges_e": {"Ga": 2.83, "O": -1.98, "Zn": 2.06}}, "run_times": ["r²SCAN+rVV10 relaxation, perturbation theory with a field and Allen–Feldman sums in our DFT code (96 atoms): 638 s on 16 vCPUs (AMD EPYC)."]}